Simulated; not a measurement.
{"series": "CCHCHC* → CHCHC* + C* on Ir(111)", "what_changes": "the layer that covers the face", "about": "These values are gathered from the members' own records, and the series may have further members that aren't given here. A pair of members is compared in the methods that have both. The methods disagree on it if two put it in opposite orders, each by more than any stated margin, and it's otherwise too close to tell if one is within that margin. Signs are counted likewise. A percentage is null where the mean size is within the margin. Agreement between methods doesn't show that they're right.", "quantities": [{"quantity": "the top above the reactants, in eV", "methods_and_checks": ["Plane-wave PAW DFT. rev-vdW-DF2 made the structures and vibrations, from starts that learned potentials proposed, and r²SCAN+rVV10, optB88-vdW and RPBE are single points on those structures. optB88-vdW is close kin to rev-vdW-DF2, so their agreement shows little. RPBE has no dispersion, so it binds large fragments too weakly, to the slab and to each other. A star marks what is adsorbed. Energies are electronic, with no zero-point energy unless they say so. PET-MAD ran with D3 dispersion. A covered cell keeps its whole layer, and no barrier to getting through that is counted. Against 15 barriers of small molecules on Ru, Rh, Ir and NiAl, derived from measurements (three are those of functionals that match molecular beams, one of them RPBE), the mean absolute error was 0.41 eV (46% of the mean size) in rev-vdW-DF2, 0.50 (55%) in r²SCAN+rVV10, 0.35 (39%) in optB88-vdW and 0.16 (18%) in RPBE. On average rev-vdW-DF2 put the 7 from the gas 0.56 eV (77%) too low, the 5 splittings on the surface 0.29 eV (31%) too low and the 3 recombinations 0.28 eV (22%) too high. In rev-vdW-DF2, 29 differences between them of over 0.2 eV (0.87 on average) were 58% off, and 86% had the right sign. So rev-vdW-DF2 missed our pass mark (0.2 eV and 25%, with differences under 50% off and 85% right in sign). RPBE met it. Trends between faces are barely tested. No measured case had a halogen, a precursor or a large ligand, or was on Mo or a silicide. That check is of clean faces. Among spectators only two values were checked, water's binding among O on Ru and CO's barrier to burning among O on Rh (with 0.44 of a layer, against the measured 0.5), and the mean absolute error was 0.18 eV (20% of the mean size) in rev-vdW-DF2, 0.33 (37%) in r²SCAN+rVV10, 0.18 (21%) in optB88-vdW and 0.27 (30%) in RPBE. These are too few for a pass."], "members": [{"member": "none", "rev-vdW-DF2": 1.65, "r²SCAN+rVV10": 1.69, "optB88-vdW": 1.65, "RPBE": 1.69}, {"member": "O*, 4 in the cell, or 3.9 a nm²", "rev-vdW-DF2": 1.72, "r²SCAN+rVV10": 1.77, "optB88-vdW": 1.72, "RPBE": 1.75}], "agreement": {"margin": 0.05, "all methods but RPBE": {"on_each_member's_sign": {"agree": 2, "disagree": 0}, "on_each_pair's_order": {"agree": 1, "disagree": 0}}, "all methods": {"on_each_member's_sign": {"agree": 2, "disagree": 0}, "on_each_pair's_order": {"agree": 1, "disagree": 0}}, "r²SCAN+rVV10 against rev-vdW-DF2": {"on_each_member's_sign": {"agree": 2, "disagree": 0}, "on_each_pair's_order": {"agree": 1, "disagree": 0}, "mean_difference": 0.045, "mean_absolute_difference_as_percent_of_the_mean_size": 2.7, "mean_absolute_difference_in_changes_between_members_as_percent_of_their_mean_size": 14.3}, "optB88-vdW against rev-vdW-DF2": {"on_each_member's_sign": {"agree": 2, "disagree": 0}, "on_each_pair's_order": {"agree": 1, "disagree": 0}, "mean_difference": 0.0, "mean_absolute_difference_as_percent_of_the_mean_size": 0.0, "mean_absolute_difference_in_changes_between_members_as_percent_of_their_mean_size": 0.0}, "RPBE against rev-vdW-DF2": {"on_each_member's_sign": {"agree": 2, "disagree": 0}, "on_each_pair's_order": {"agree": 1, "disagree": 0}, "mean_difference": 0.035, "mean_absolute_difference_as_percent_of_the_mean_size": 2.1, "mean_absolute_difference_in_changes_between_members_as_percent_of_their_mean_size": 14.3}}}]}